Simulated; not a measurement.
{"formula": "Sc2Pt4InAl", "space_group": "P-3m1", "property": "plasma frequency and Fermi velocity", "method": {"name": "r²SCAN", "program": "The DFT code and BoltzTraP2 26.3.1", "known_error": "In our tests on 28 metals, its plasma frequencies missed the measured ones by 13% in the median and were mostly too high, most of all in the magnets Fe and FeSn, at 1.7 and 2.6 times the measured."}, "notes": ["BoltzTraP2 interpolated the bands from 192 irreducible k-points. The sums over the Fermi surface are at 300 K, without spin–orbit coupling. The plasma frequency is Drude's, unscreened. All electrons are taken to have one mean free path λ, which isn't calculated. Correlations that make electrons heavier are left out."], "structure": {"cell": {"a": 4.347, "c": 8.746}, "sites": [["Sc", "2d", "1/3", "2/3", 0.2554], ["Pt", "2d", "1/3", "2/3", 0.5835], ["Pt", "2d", "1/3", "2/3", 0.8983], ["In", "1a", 0, 0, 0], ["Al", "1b", 0, 0, 0.5]], "relaxed_in": "r²SCAN", "starting_structure": "a calculated one from the Open Quantum Materials Database"}, "values": {"plasma_frequency_eV": 4.52, "rms_fermi_velocity_1e5_m_per_s": 4.84, "resistivity_times_mean_free_path_1e-16_ohm_m2": 13.5, "lowest_plasma_frequency_eV": 3.79, "highest_plasma_frequency_eV": 4.85, "resistivity_times_mean_free_path_along_best_axis_1e-16_ohm_m2": 12.0, "resistivity_times_mean_free_path_along_worst_axis_1e-16_ohm_m2": 18.1}, "ground_state": {"method": "r²SCAN", "program": "dft", "energy_above_hull_meV_per_atom": 45, "magnetic_order": "none"}, "notes_on_the_results": {"notes": ["The plasma frequency is 4.85 eV in the ab plane and 3.79 along c, with a root mean square of 4.52. On their own k-mesh, these sums have 0.60 states per eV and atom at the Fermi level.", "The resistivity times λ is 12.0 × 10⁻¹⁶ Ω m² in the ab plane and 18.1 along c, with a harmonic mean of 13.5."]}, "run_times": {"this_property": ["r²SCAN single point with band energies (8 atoms, 405 k-points, bands at 69 k-points): 14 s on 4 vCPUs (AMD EPYC).", "r²SCAN single point with band energies, 2 runs (8 atoms, 405 k-points): 9 s (bands at 192 k-points) and 10 s (bands at 320 k-points) on 16 vCPUs (AMD EPYC).", "BoltzTraP2, band interpolation and Boltzmann transport, 2 runs (8 atoms, 5 bands): 6 s (69 irreducible k-points) and 6 s (192 irreducible k-points) on 4 vCPUs (AMD EPYC).", "Together these used 6.8 vCPU-minutes."]}}